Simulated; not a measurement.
{"formula": "Ga2NpF6", "space_group": "P-3m1", "property": "electric field gradients and quadrupole couplings", "method": {"name": "r²SCAN+rVV10", "program": "dft", "known_error": "In our tests on 74 crystals, none a known magnet or with a U, 83 quadrupole couplings lay typically 10% from the measured ones, but small ones can be far off, and in four salts with nearly degenerate d orbitals Fe's Mössbauer splittings were mostly 1.6 to 3 times too large."}, "notes": ["The gradients are for atoms at rest. Vzz is the tensor's principal value of largest size. A coupling is the size of eQVzz/h, for the isotope's tabulated quadrupole moment Q (Stone, IAEA, INDC(NDS)-0833, 2021).", "Spin–orbit coupling is left out, which can move the gradients at and beside Np. In our tests it moved some heavy elements' by next to nothing, and Bi's in Bi₂Se₃ by over half.", "The gradients are those of the magnetic state, whose order, uneven filling of the orbitals or slight distortion can give a site a gradient or an asymmetry that the structure's symmetry forbids. Where it makes a site's atoms differ, the largest is given. An NQR line leaves out the hyperfine field of that order, which would split it.", "The remaining notes are on the crystal's structure and ground state.", "A partly filled 5f shell has several states in r²SCAN, and a calculation can end in one that is up to 0.1 eV per atom above the lowest, with another gap and another ranking of the magnetic orders.", "The ground state's moments on neptunium are the spins alone, without the orbital moments that spin–orbit coupling brings. The real moments on neptunium, and their order, may be quite different, or they may vanish.", "r²SCAN puts the filled 5f levels of neptunium too high and the empty ones too low, so the real gap may be much wider than r²SCAN's, as it was by 1.5 to 2 eV in our tests of three dioxides. Spin–orbit coupling, which is left out, splits the 5f bands of neptunium, and may change the band gap markedly.", "r²SCAN+rVV10 can choose the wrong magnetic order, or give one to a crystal that really has none."], "values": {"sites": {"Ga": {"Vzz_1e21_V_per_m2": -7.08, "asymmetry": 0.0, "Vzz_axis": "along c", "isotope": "69Ga", "quadrupole_coupling_size_MHz": 29.3, "highest_NQR_line_MHz": 14.6}, "Np": {"Vzz_1e21_V_per_m2": null}, "F": {"Vzz_1e21_V_per_m2": 7.83, "asymmetry": 0.01}}}, "structure": {"cell": {"a": 5.827, "c": 6.071}, "sites": [["Ga", "2d", "1/3", "2/3", 0.4324], ["Np", "1a", 0, 0, 0], ["F", "6i", 0.1744, 0.8256, 0.2101]], "relaxed_in": "r²SCAN+rVV10", "starting_structure": "a calculated one from the Alexandria database"}, "ground_state": {"method": "r²SCAN+rVV10", "program": "dft", "energy_above_hull_meV_per_atom": 288, "magnetic_order": "antiferromagnetic"}, "notes_on_the_results": {"notes": ["In 10²¹ V/m², Vzz comes out as −6.81 (asymmetry 0.00) at Np. That isn't given as a value, since the f shell may be partly filled, and this calculation can't be relied on for which of its orbitals are filled.", "By Löwdin's projections, Ga's p orbital along the axis of Vzz holds 0.39 electrons, and the two across it 0.26 each on average. These counts move charge from anions to cations, so they compare only between sites with like neighbours, and to about 0.03 electron. In our tests an imbalance of under 0.2 electron followed the gradient poorly."]}, "run_times": {"this_property": ["r²SCAN+rVV10 single point with electric field gradients (18 atoms, 144 k-points, spin-polarised): 16 s on 16 vCPUs (Intel Xeon).", "r²SCAN+rVV10 single point (18 atoms, 144 k-points, spin-polarised): 19 s on 16 vCPUs (AMD EPYC).", "Together these used 9.3 vCPU-minutes."]}}